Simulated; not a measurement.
{"property": "adsorption energy", "adsorbate": "WF6", "adsorbate_name": "tungsten hexafluoride", "adsorbate_formula": "F6W", "surface": "bare amorphous InGaZnO₄", "series": ["Adsorption of compounds of W on bare amorphous InGaZnO₄, changing the ligands", "Adsorption of the compounds MF6 on bare amorphous InGaZnO₄, changing the central atom M"], "definition": "The energy of the slab with one adsorbate, less those of the relaxed clean slab and the free adsorbate, so that a negative one means binding. It has no zero-point, thermal or spin–orbit term.", "method": "Plane-wave PAW DFT, with a dipole correction and Gaussian smearing of 0.01 eV, extrapolated to none. r²SCAN+rVV10 relaxed the slabs at a cutoff of 570 eV with the Γ point. rev-vdW-DF2, RPBE-D3, HSE06-D3 and ωB97M-V are self-consistent single points on those structures, at 510 eV (570 for ωB97M-V). D3 is the dftd3 library's, with zero damping for RPBE and Becke–Johnson damping for HSE06. The free adsorbate is in a box, at Γ. The DFT code's cutoffs are the middle of a smooth edge, and its single points have its search for lower electronic states. The slab's runs have no spin, and that with the adsorbate was tested for a magnetic state.", "slab": "The slab was cut from a glass that the learned potential PET-MAD-S 1.6 quenched from the melt, and that r²SCAN+rVV10 relaxed to zero stress. Its lower part is held, and carries three split water molecules. That potential placed the water, and annealed the slab, and r²SCAN+rVV10 then chose among several forms. Its cell has 51 O, 12 Zn, 12 In, 12 Ga and 6 H, and one adsorbate on one side, which is 0.86 per nm².", "search": "The learned potential PET-MAD with D3 and another learned potential proposed poses from 240 starts and 48 further moves. DFT took a few steps in 10 trials, and went on to relax 3. The search was for the whole molecule, and didn't look for its reactions, whose products may lie much lower. Starts were put in contact, so a barrier may lie between the gas and a structure here.", "known_errors": "Against 25 measured energies of small molecules on bare MgO, TiO₂ and ZnO, r²SCAN+rVV10 passed our check. It missed them by 0.12 eV on average (20% of their mean), always binding too strongly, and changes between like cases by 0.08 eV (23%). The other methods' errors in the energies were 9% in rev-vdW-DF2, 17% in RPBE-D3, 24% in HSE06-D3 and 19% in ωB97M-V. None of those adsorbates had F or W, so this case counts as unchecked. In 76 adsorptions of molecules on silicon and, less often, its oxide and nitride, mostly weak ones, the mean differences from our values corrected to CCSD(T) were 8% (0.05 eV) for r²SCAN+rVV10, 10% for rev-vdW-DF2, 12% for ωB97M-V, 15% for RPBE-D3 and 17% for HSE06-D3. In 70 random cases, two searches that were at least as thorough as this one differed by over 0.05 eV in five (by up to 1.2 eV, or about 50%), and in a sixth only one of them found a minimum with the molecule whole. So a lower structure is missed in a few per cent or more. In 25 cases, 1.3 to 2 times the area moved the energy by 0.02 eV on average (1%), and 0.19 at most. In 27 cases on nine crystalline faces, a slab half as thick again moved it by 0.01 eV on average (1%) and 0.08 at most, but on rutile TiO₂(110) the thickness moved it by up to 0.3 eV (12%). ", "notes": ["This is one patch of 1.2 nm² of one glass, whose sites differ from each other and from other patches'."], "doubts": ["Some of these results are doubtful; see the notes after them."], "adsorption_energy_eV": {"r²SCAN+rVV10": -2.56, "rev-vdW-DF2": -1.88, "RPBE-D3": -1.5, "HSE06-D3": -2.41, "ωB97M-V": -2.58}, "agreement": "The 5 functionals agree on the sign. They span 1.08 eV, or 42% of r²SCAN+rVV10's value.", "in_r²SCAN+rVV10": {"geometry": {"about": "A bond here is a distance within 0.4 Å of the sum of two covalent radii, or 0.3 Å with H.", "binding": "Its W is bonded to 1 O of the surface; 1 of its F is bonded to 1 Ga of the surface; 1 of its F is bonded to 1 Zn of the surface. Within the slab 1 Ga–O bond opened.", "bonds_to_the_surface": {"adsorbate W (which had bonds to 6 F) to surface O (which had bonds to 2 Ga)": {"ang": [1.79], "bond_index_ICOBI": [1.29]}, "adsorbate F (which had bonds to 1 W) to surface Ga (which had bonds to 4 O)": {"ang": [1.84], "bond_index_ICOBI": [0.48]}, "adsorbate F (which had bonds to 1 W) to surface Zn (which had bonds to 3 O)": {"ang": [2.19], "bond_index_ICOBI": [0.08]}}, "height_of_its_lowest_F_over_the_outermost_O_ang": -0.5, "its_most_changed_bonds_free_and_adsorbed_ang": {"W–F": [[1.838, 2.244], [1.838, 2.052], [1.838, 1.963], [1.838, 1.853]]}, "largest_move_in_the_slab_but_for_H_ang": {"O": 1.62}, "shortest_distance_to_its_periodic_images_ang": 6.91}, "parts_of_the_energy_eV": {"straining_the_slab": 3.85, "straining_the_adsorbate": 5.06, "joining_the_two_in_those_shapes": -11.47}, "rVV10's_term_within_the_whole_eV": -0.33, "bader_charges_e": {"net_on_the_adsorbate's_atoms": -0.48, "at_its_closest_bonds_before_and_after": {"adsorbate W (which had bonds to 6 F)": [3.51, 3.38], "surface O (which had bonds to 2 Ga)": [-1.22, -1.05], "surface Ga (which had bonds to 4 O)": [1.92, 2.03], "adsorbate F (which had bonds to 1 W)": [-0.58, -0.72]}}, "dipole_of_the_free_adsorbate_debye": 0.0, "shift_of_the_vacuum_level_on_adsorption_eV": 0.43, "other_relaxed_structures": [{"binding": "Its W is bonded to 1 O of the surface; 1 of its F is bonded to 1 Ga of the surface; 1 of its F is bonded to 1 Zn of the surface. Within the slab 1 Ga–O bond opened.", "closest_bonds": ["adsorbate W (which had bonds to 6 F) to surface O (which had bonds to 2 Ga), 1.79 Å", "adsorbate F (which had bonds to 1 W) to surface Ga (which had bonds to 4 O), 1.82 Å"], "energy_from_the_same_zero_eV": -2.51}, {"binding": "Its W is bonded to 1 O of the surface; 1 of its F is bonded to 1 Ga of the surface; 1 of its F is bonded to 1 Zn of the surface; 1 of its F is bonded to 1 In of the surface. Within the slab 1 Ga–O and 1 In–O bonds formed.", "closest_bonds": ["adsorbate W (which had bonds to 6 F) to surface O (which had bonds to 1 Ga and 1 In), 1.88 Å", "adsorbate F (which had bonds to 1 W) to surface Ga (which had bonds to 4 O), 1.98 Å"], "energy_from_the_same_zero_eV": -1.85}], "structure": {"about": "In Å, from the slab's nearest atom, with z along the outward normal.", "cell_ang": [[10.829, 0.0, 0.0], [0.318, 10.751, 0.0], [0.0, 0.0, 32.0]], "adsorbate": ["W 1.24 0.03 1.30", "F 2.53 -0.24 -0.27", "F 0.52 1.30 2.41", "F 1.43 -2.11 0.65", "F 1.99 1.74 0.69", "F 0.34 -1.04 2.48", "F 2.83 -0.37 2.15"], "nearest_atoms_of_the_slab": ["O 0.00 0.00 0.00", "Ga 2.20 -2.50 -0.98", "Zn 2.84 1.63 -1.37", "O 1.37 -1.55 -2.25", "O 4.16 0.36 -2.31", "Ga 0.31 -0.08 -1.83", "O 4.03 -2.48 -0.80", "Zn 5.14 -1.15 -1.35", "O 1.12 1.46 -2.26", "O 2.37 -4.34 -1.29", "O 3.23 3.46 -1.74"]}}, "orbital_levels_from_the_vacuum_eV": {"about": "A thin slab's edges differ from a thick crystal's, and may be those of either face. An empty level within 1.2 eV of the vacuum is left out.", "r²SCAN+rVV10": {"clean_slab_over_the_whole_zone": {"highest_filled": -7.22, "lowest_empty": -5.28}, "free_adsorbate": {"highest_filled": -11.17, "lowest_empty": -5.23}, "with_the_adsorbate_on_the_mesh": {"highest_filled": -7.58, "lowest_empty": -5.67, "shares_of_those_on_the_adsorbate": [0.0, 0.01]}}, "HSE06": {"clean_slab_over_the_whole_zone": {"highest_filled": -8.01, "lowest_empty": -4.99}, "free_adsorbate": {"highest_filled": -12.37, "lowest_empty": -4.98}, "with_the_adsorbate_on_the_mesh": {"highest_filled": -8.39, "lowest_empty": -5.41, "shares_of_those_on_the_adsorbate": [0.0, 0.01]}}}, "notes_on_the_results": {"doubts": ["It counts as whole, but has 1 W–F bond stretched by over 18%, and so has gone part of the way to a reaction."]}, "runs_below": "They are those on the slab with its adsorbate, and any that ran out of memory. The references' had like inputs, and are left out with their warnings. The first steps were stopped after six on purpose, which the DFT code can call a failure.", "run_times": ["relaxations with a learned potential, and not DFT (100 atoms): 31 s on one shared H100.", "search for poses with the learned potential PET-MAD-S 1.6.0 and D3 (100 atoms): 884 s on 16 vCPUs (AMD EPYC).", "r²SCAN+rVV10 first steps from several poses in the DFT code, 3 runs (100 atoms): 148 to 355 s each on 8 vCPUs (AMD EPYC).", "r²SCAN+rVV10 relaxation (100 atoms): 138 s on 8 vCPUs (AMD EPYC).", "r²SCAN+rVV10 single point, 3 runs (100 atoms): 156 to 272 s each on 8 vCPUs (AMD EPYC).", "rev-vdW-DF2 and RPBE single points (100 atoms): 52 s on 8 vCPUs (AMD EPYC).", "HSE06 single point (100 atoms): 21 s on one H200.", "ωB97M-V single point (100 atoms): 18 s on one H200."]}